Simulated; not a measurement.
{"formula": "BAs", "space_group": "F-43m", "property": "the electronic and static permittivities, Born charges and optical vibrations at Γ", "method": {"name": "the dielectric response, starting from the crystal as relaxed in revPBE", "program": "our DFT code", "run_in": "revPBE", "as_run": ["Our DFT code calculated the response to a field and the vibrations at Γ by perturbation theory in revPBE, for the relaxed crystal. The k-mesh may be coarse for the vibrations. It wasn't refined further, since a small error in their forces would change the static permittivity by under 4%."], "by_quantity": ["birefringence: revPBE, of the electrons alone, at long wavelengths; in size", "refractive index: revPBE, of the electrons alone, at long wavelengths"], "in_general": "Perturbation theory gives the electronic permittivity and, except in most magnets, the Born charges. Where it can't take the ground state's functional, another stands in. Harmonic vibrations give the ions' part. Against measurements, r²SCAN's electronic permittivity was typically 5% off (HSE06's 2%), at worst 31% high or 66% low, and the top frequency 3%. Across 120 crystals, r²SCAN's static permittivity was typically 4% off below 20, and 21% above. Our DFT code gives the electrons' response and force constants. A repeat uses VASP. Our own scripts take slopes where runs give only forces or Berry phases, impose symmetry and sum rules, find the modes, and apply Gonze and Lee's formulas."}, "notes": ["Our DFT code calculated the response to a field and the vibrations at Γ by perturbation theory in revPBE, for the relaxed crystal. The k-mesh may be coarse for the vibrations. It wasn't refined further, since a small error in their forces would change the static permittivity by under 4%."], "structure": {"cell": {"a": 4.833}, "sites": [["B", "4a", 0, 0, 0], ["As", "4c", 0.25, 0.25, 0.25]], "relaxed_in": "revPBE", "starting_structure": "a measured one from the Crystallography Open Database"}, "values": {"electronic_permittivity": 9.91, "static_permittivity": 10.0, "refractive_index": 3.149, "birefringence": 0, "lowest_optical_vibration_at_Γ_in_cm⁻¹": 672, "highest_vibration_at_Γ_without_the_longitudinal_shift_in_cm⁻¹": 672, "highest_vibration_at_Γ_with_the_longitudinal_shift_in_cm⁻¹": 674}, "notes_on_the_results": {"notes": ["Electronic permittivity ε∞, with the ions held: 9.91. Well below the gap and above the vibrations, the mean gives a refractive index of 3.149.", "Born charges in e, as means over directions: B −0.40, As +0.40.", "Static permittivity, with the ions free and the cell held: 9.98. The ions' part comes from the vibration at 672 cm⁻¹, whose kinetic energy is 87% B and 13% As.", "Optical vibrations at Γ, without the longitudinal shift, in cm⁻¹: 672* (×3). Those marked * are infrared-active. With the field that a long polar wave brings, the highest frequency in any direction is 674 cm⁻¹."]}, "run_times": {"this_calculation": ["Our DFT code, revPBE DFPT Γ-point phonons, permittivity and Born charges with their ground state (2 atoms, 7×7×7 k-mesh, 8×8×8 k-mesh for the field's response in a reduced basis): 61 s on 4 vCPUs (Intel Xeon)."]}}